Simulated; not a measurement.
{"formula": "InP", "space_group": "F-43m", "property": "a dopant's or impurity's charge states, levels and formation energy", "of": {"defect": "La on In's site"}, "series": ["Guests on In's site in InP (F-43m)", "La on In's site in different crystals"], "results": {"r²SCAN+rVV10": {"method": {"name": "r²SCAN+rVV10 supercell at one k-point, searched from several starting structures in PBEsol, corrected for its size, and set against HSE06's band edges", "program": "VASP 6.6.1 for the supercells and the alignment of the band edges, and our DFT code for the host's permittivities, gap in HSE06 and competing phases, with our own scripts for the search, the relaxations and the size correction", "known_error": "As it's run here, against 16 measured levels of s and p elements on a site (12 in Si or Ge), this method was 0.09 eV off on average, or 7% of the gap (34% at worst), where guessing mid-gap is 31% off. That passed our mark. It gave no value for 2 more. The tests of the method as it's run here weren't blind: the calculation, and our rules for which values count, were refined after results on those cases had been seen, though nothing was fitted to them. Formation energies were checked only for 8 interstitial 3d metals in Si, and were 0.43 eV (16%) from measured ones on average, and mostly too low.", "formation_energies": "They are VASP's, and aren't shifted to our DFT code's, since no repeat in that code gave one. Only one of the host's elements is set by our DFT code's formation energy of the host. VASP's PAW files here are lighter, and on 247 binary compounds such files' formation energies differed from our DFT code's by 2% on average, but by up to 0.6 eV an ion in oxides."}, "values": {"stable_charges": null, "transition_levels": null, "formation_energy_with_fermi_level_at_valence_band_top_eV": null, "formation_energy_with_fermi_level_in_mid_gap_eV": null}}, "HSE06": {"method": {"name": "HSE06 supercell at one k-point, with the atoms relaxed from where r²SCAN+rVV10 left them after a search in PBEsol, and corrected for its size", "program": "Our DFT code, after the semilocal runs in VASP 6.6.1, with our own scripts for the search, the relaxations and the size correction", "known_error": "As it's run here, against 18 measured levels of s and p elements on a site (13 in Si or Ge), this method was 0.08 eV off on average, or 9% of the gap (36% at worst), and mostly too high, where guessing mid-gap is 32% off. That passed our mark. The tests of the method as it's run here weren't blind: the calculation, and our rules for which values count, were refined after results on those cases had been seen, though nothing was fitted to them."}, "values": {"stable_charges": null, "transition_levels": null}}, "DD-RSH-CAM": {"method": {"name": "DD-RSH-CAM supercell at one k-point, with the atoms relaxed from where r²SCAN+rVV10 left them after a search in PBEsol, and corrected for its size", "program": "Our DFT code, after the semilocal runs in VASP 6.6.1, with our own scripts for the search, the relaxations and the size correction", "known_error": "As it's run here, against 16 measured levels of s and p elements on a site (13 in Si or Ge), this method was 0.10 eV off on average, or 10% of the gap (42% at worst), and mostly too high, where guessing mid-gap is 31% off. That passed our mark. It gave no value for 2 more. The tests of the method as it's run here weren't blind: the calculation, and our rules for which values count, were refined after results on those cases had been seen, though nothing was fitted to them."}, "values": {"stable_charges": null, "transition_levels": null}}}, "explaining_quantities": {"about": "These are for the first supercell, and the charges that came out stable, except those whose energy is only an estimate. Each functional relaxes from the last one's structure, and stops once it's predicted to gain under 8 meV more (16 in r²SCAN, after its first step), so distances may be a few hundredths of an Å off its own minimum, or still the last one's. One k-point can split bonds that should be equal, by as much as 6% for a soft centre in a narrow gap, and so a splitting of that size doesn't show a real distortion. A guest's move off its site may be false too. Orbitals are Kohn–Sham ones at the supercell's one k-point, which misses the band edges, and count from that functional's own valence-band top with no correction for the cell's charge, so they aren't transition levels. The nearest atoms needn't all be bonded.", "host_band_edges_on_r²SCAN+rVV10's_structure_with_the_mean_potentials_aligned": {"r²SCAN+rVV10": {"valence_band_top_eV": 0.0, "conduction_band_bottom_eV": 1.06}, "HSE06": {"valence_band_top_eV": -0.24, "conduction_band_bottom_eV": 1.18}}, "r²SCAN+rVV10": {"moments_and_shares": "within VASP's atomic spheres", "nearest_atoms_of_the_replaced_atom_Å": {"P": [2.54, 2.55, 2.55, 2.55]}, "by_charge": {"0": {"is_settled": false, "nearest_atoms_Å": {"P": [2.77, 2.77, 2.8, 2.86]}, "largest_move_of_a_host_atom_Å": 0.43, "the_cell's_moment_μB": 0, "highest_filled_orbital": {"eV": -0.07, "percent_on_the_guest": 11}, "lowest_empty_orbital": {"eV": 2.11, "percent_on_the_guest": 3}}}}, "HSE06": {"moments_and_shares": "Hirshfeld's and Voronoi's, in our DFT code", "nearest_atoms_of_the_replaced_atom_Å": {"P": [2.54, 2.55, 2.55, 2.55]}, "by_charge": {"0": {"is_settled": false, "nearest_atoms_Å": {"P": [2.75, 2.75, 2.78, 2.81]}, "guest_off_its_site_Å": 0.33, "largest_move_of_a_host_atom_Å": 0.36, "the_cell's_moment_μB": 0, "highest_filled_orbital": {"eV": -0.18, "percent_on_the_guest": 4}, "lowest_empty_orbital": {"eV": 2.56, "percent_on_the_guest": 2}}}}, "DD-RSH-CAM": {"moments_and_shares": "Hirshfeld's and Voronoi's, in our DFT code", "nearest_atoms_of_the_replaced_atom_Å": {"P": [2.54, 2.55, 2.55, 2.55]}, "by_charge": {"+1": {"is_settled": false, "nearest_atoms_Å": {"P": [2.77, 2.77, 2.83, 2.88]}, "guest_off_its_site_Å": 0.78, "largest_move_of_a_host_atom_Å": 0.58, "the_cell's_moment_μB": 1, "moment_on_the_guest_μB": 0.12, "highest_filled_orbital": {"eV": -0.17, "percent_on_the_guest": 3}, "lowest_empty_orbital": {"eV": 0.69, "percent_on_the_guest": 11}}, "0": {"is_settled": false, "nearest_atoms_Å": {"P": [2.75, 2.75, 2.77, 2.81]}, "guest_off_its_site_Å": 0.35, "largest_move_of_a_host_atom_Å": 0.37, "the_cell's_moment_μB": 0, "highest_filled_orbital": {"eV": -0.17, "percent_on_the_guest": 5}, "lowest_empty_orbital": {"eV": 2.65, "percent_on_the_guest": 1}}}}}, "structure": {"host": {"relaxed_in": "r²SCAN+rVV10", "relaxed_by": "our DFT code", "cell": {"a": 5.886}, "sites": [["In", "4a", 0, 0, 0], ["P", "4c", 0.25, 0.25, 0.25]], "starting_structure": "a measured one from the Crystallography Open Database"}, "defect_in_r²SCAN+rVV10": {"supercell_vectors_Å": [[-8.829, 0.0, 8.829], [0.0, 8.829, 8.829], [-8.829, 8.829, 0.0]], "the_16_nearest_atoms_from_the_guest_by_charge_Å": {"0, not settled": [["P", 1.61, -1.33, -1.83], ["P", -1.83, -1.33, 1.61], ["P", 1.42, 1.95, 1.42], ["P", -1.54, 1.85, -1.53], ["In", 2.93, -2.63, -0.12], ["In", -0.13, -2.63, 2.94], ["In", 2.86, 0.43, 2.86], ["In", -0.1, -2.63, -3.14], ["In", -3.14, -2.63, -0.1], ["In", 2.89, 0.41, -3.1], ["In", -3.1, 0.41, 2.89], ["In", -3.02, 0.41, -3.02], ["In", -0.12, 3.34, 2.84], ["In", 2.84, 3.34, -0.12], ["P", 1.36, -4.0, 1.36], ["In", -0.09, 3.3, -3.0]]}}}, "notes": {"on all the methods": ["Charges from +2 to −4 were calculated, in a supercell of 54 atoms whose images lie 12.5 Å apart. There, at one mean-value k-point, away from Γ, VASP relaxed 28 defect structures with PBEsol, and then, with r²SCAN+rVV10, the best at each charge that the defect held. A relaxation stops, often at its first step in the second functional, once it is predicted to gain under 4 meV more in the first or 8 meV in the second (16 after its first step), and that gain is counted. One that runs out of steps may have up to 50 meV left. The size correction (after Kumagai and Oba) uses a static permittivity of 12.5.", "An electron that might trap itself beside it wasn't sought.", "Only the nearest neighbours are listed, so longer bonds may be left out.", "Every value leaves out spin–orbit coupling, which in r²SCAN+rVV10 narrows the host's gap by 0.03 eV (3%).", "The host was relaxed with its symmetry kept. On a coarser k-mesh that both codes took, VASP's gap with the supercell's PAW files differs from our DFT code's in HSE06 by −0.004 eV (−0.2%), and in DD-RSH-CAM by −0.016 eV (−1.1%).", "DD-RSH-CAM's share of exact exchange comes from the electronic permittivity in r²SCAN, and wasn't made self-consistent. Fitted to the screening in the random-phase approximation on r²SCAN's bands, its inverse range is 1.20 Å⁻¹.", "The search can miss a lower structure. In the quickest 59 settled defects of a random sample, twelve further random starting structures at each charge that they held lowered the least energy at some Fermi level by over 0.1 eV in 8, in r²SCAN's first supercell, and by up to 1.3 eV (26% of that gap). This record's search had no such random structures.", "These energies are the first supercell's alone, at one k-point. ", "To scale any error here, 0.1 eV is 7.1% of this crystal's gap in HSE06. The tests and other runs of ours that the methods' notes cite mostly used earlier builds of the programs."], "on r²SCAN+rVV10": ["The band edges are HSE06's, by our DFT code, 1.4 eV apart, with the top placed by VASP. Aligned by the mean electrostatic potential, HSE06's valence-band top lies 0.24 eV below r²SCAN+rVV10's, and its conduction-band bottom 0.12 eV above r²SCAN+rVV10's, whose gap is 1.06 eV with the supercell's settings. Unless it is said below, a deep level stays put while those edges move, so its depth changes by that edge's shift.", "The defect's levels aren't settled, since the search for a trapped hole found, as its lowest, one that has at most a quarter of its orbital on any one atom, and whose depth this method can't give.", "What follows is what came out all the same, and none of it is settled. The states that are counted give no level in the gap.", "At a charge of 0, it has 4 P at 2.77 to 2.86 Å, where In had 4 P at 2.55 Å, and lies 0.4 Å off the site.", "At a charge of +2 it can rearrange, but the best such structure that was found misses being stable by 0.42 eV where it comes nearest: it has 4 P at 2.82 to 2.96 Å, where In had 4 P at 2.55 Å, and lies 1.1 Å off the site, and 2 P atoms have moved 0.7 Å away from the defect's site.", "Formation energy, not settled: 2.00 eV with the Fermi level in mid-gap (2.00 eV at the valence-band top and 2.00 eV at the conduction-band bottom), under the conditions of growth that favour the defect most, with chemical potentials, counted from the elements at 0 K, of −2.91 eV for La and 0.00 eV for In, in equilibrium with solid LaP from the Materials Project.", "Where La has a partly filled d or f shell, its levels are less sure, since r²SCAN misplaces such a shell.", "These further numbers aren't settled. At a charge of +1 the search for a trapped hole found one that is bound by 0.14 eV, but only 23% of it lies on its leading atom. The distortion that traps the hole costs 0.36 eV, so that its light would peak at 0.91 eV.", "The chemical potentials rest on energies at 0 K in r²SCAN+rVV10, by our DFT code, of the elements, the host and any competing phases, each relaxed within its symmetry and searched for lower magnetic states in small cells. Those phases were picked from lists of known and predicted crystals by earlier calculations and learned potentials' estimates, so one may have been missed. Unmeasured cells that seem to be only the host with a little of the guest weren't counted.", "The formation energy depends only on the difference between the two chemical potentials, and other pairs may give the same."], "on HSE06": ["The defect's levels aren't settled, since the search for a trapped hole found, as its lowest, one that has at most a quarter of its orbital on any one atom, and whose depth this method can't give. What follows is what came out all the same, and none of it is settled.", "Our DFT code then relaxed the perfect cell and seven of the defect's structures in HSE06, on the same lattice but without dispersion forces. The perfect cell's atoms hardly moved. The valence-band top is the perfect cell's highest level, moved by HSE06's step from its k-point to the true top, and the gap of 1.4 eV is HSE06's by our DFT code.", "At each structure's end our DFT code searched for a lower electronic state, with the net spin free. The atoms were held in that search, so it can miss a state that is lower only once they have moved. At a charge of −2 the state that counts is that search's, with no net spin, and lies 0.17 eV below the state with two unpaired electrons from which the search began, which is part of its gain on relaxing.", "The states that are counted give no level in the gap.", "Counting from the valence-band top, the study from r²SCAN+rVV10's energies, in the same gap, has no level in the gap.", "At a charge of 0, it has 4 P at 2.75 to 2.81 Å, where In had 4 P at 2.55 Å, and lies 0.3 Å off the site.", "At a charge of +2 it can rearrange, but the best such structure that was found misses being stable by 0.33 eV where it comes nearest: it has 4 P at 2.82 to 2.91 Å, where In had 4 P at 2.55 Å, and lies 1.0 Å off the site, and 2 P atoms have moved 0.7 Å away from the defect's site.", "The defect's own relaxation in HSE06 gained 0.02 eV at +2, 0.03 eV at +1, 0.03 eV at 0, 0.08 eV at −1, 0.21 eV at −2, 0.03 eV at −3 and 0.03 eV at −4.", "Where La has a partly filled d or f shell, its levels are less sure, since its starting structures and spins come from semilocal functionals, and a hybrid too can misplace such a shell."], "on DD-RSH-CAM": ["The defect's levels aren't settled, since the search for a trapped hole found, as its lowest, one that has at most a quarter of its orbital on any one atom, and whose depth this method can't give. What follows is what came out all the same, and none of it is settled.", "Our DFT code then relaxed the perfect cell and seven of the defect's structures in DD-RSH-CAM, on the same lattice but without dispersion forces. The perfect cell's atoms hardly moved. The valence-band top is the perfect cell's highest level, moved by DD-RSH-CAM's step from its k-point to the true top, and the gap of 1.5 eV is DD-RSH-CAM's by our DFT code. DD-RSH-CAM's share of exact exchange falls from 100% at short range to 10% at long range, which is the inverse of the crystal's electronic permittivity, and is half way between at 0.4 Å.", "At each structure's end our DFT code searched for a lower electronic state, with the net spin free. The atoms were held in that search, so it can miss a state that is lower only once they have moved. At a charge of −2 the state that counts is that search's, with no net spin, and lies 0.15 eV below the state with two unpaired electrons from which the search began, which is part of its gain on relaxing.", "As the Fermi level rises through the gap, the defect's charge goes from +1 to 0. (+1/0) lies 0.06 eV above the valence-band top and 1.40 eV below the conduction-band bottom.", "Counting from the valence-band top, the study from r²SCAN+rVV10's energies, in HSE06's gap of 1.4 eV, has no level in the gap.", "At a charge of 0, it has 4 P at 2.75 to 2.81 Å, where In had 4 P at 2.55 Å, and lies 0.3 Å off the site. At a charge of +1, with one unpaired electron and 74% of the atoms' spin on three P and one La, it has 4 P at 2.77 to 2.88 Å, where In had 4 P at 2.55 Å, and lies 0.8 Å off the site.", "The defect's own relaxation in DD-RSH-CAM gained 0.02 eV at +2, 0.02 eV at +1, 0.03 eV at 0, 0.07 eV at −1, 0.17 eV at −2, 0.02 eV at −3 and 0.02 eV at −4.", "Where La has a partly filled d or f shell, its levels are less sure, since its starting structures and spins come from semilocal functionals, and a hybrid too can misplace such a shell."]}, "run_times": ["HSE06 single point, with a search for lower states, in our DFT code (54 atoms): 141 s on 8 vCPUs (AMD EPYC).", "HSE06 relaxation, with a search for lower states, in our DFT code (54 atoms): 51 s on 8 vCPUs (AMD EPYC).", "HSE06 band edges of the host in our DFT code (2 atoms): 5 s on 16 vCPUs (AMD EPYC).", "HSE06 relaxation, with a search for lower states, in our DFT code, 7 runs (54 atoms): 14 to 30 s each on one H200.", "DD-RSH-CAM single point, with a search for lower states, in our DFT code (54 atoms): 185 s on 8 vCPUs (AMD EPYC).", "DD-RSH-CAM relaxation, with a search for lower states, in our DFT code (54 atoms): 76 s on 8 vCPUs (AMD EPYC).", "DD-RSH-CAM band edges of the host in our DFT code (2 atoms): 6 s on 16 vCPUs (AMD EPYC).", "DD-RSH-CAM relaxation, with a search for lower states, in our DFT code, 7 runs (54 atoms): 17 to 38 s each on one H200."]}